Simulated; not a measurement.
{"formula": "Ba2Mn2Bi2O", "space_group": "P6_3/mmc", "property": "effective masses", "method": {"name": "r²SCAN+rVV10 without spin–orbit coupling or phonons, as the bare bands' conductivity masses, averaged over each edge's carriers at 300 K", "program": "The DFT code and BoltzTraP2 26.3.1", "known_error": "We have no test on magnets, whose masses depend strongly on the functional."}, "notes": ["A carrier's mass is the harmonic mean over directions.", "The distance to the next band is the least at one k-point, among the states within 0.1 eV of the edge.", "The masses are averaged over magnetic domains.", "Spin–orbit coupling on its heavy atoms can change the masses markedly.", "The moments are held in their order, which a real crystal may have lost at 300 K. Another order, even of nearly the same energy, can halve or double a heavy mass.", "The remaining notes are on the crystal's structure and ground state.", "Without spin–orbit coupling, the gap in r²SCAN+rVV10 of a compound of Pb, Bi or Po can be far wider than the real one, as it is in PbTe and Bi₂Te₃.", "With spin–orbit coupling a gap in r²SCAN+rVV10 is usually too narrow, so it needn't be nearer the real one than the gap without.", "r²SCAN+rVV10 can choose the wrong magnetic order, or give one to a crystal that really has none."], "caution": "Some of these results are doubtful; see the notes after them.", "structure": {"cell": {"a": 4.787, "c": 19.991}, "sites": [["Ba", "2a", 0, 0, 0], ["Ba", "2b", 0, 0, 0.25], ["Mn", "4f", "1/3", "2/3", 0.1522], ["Bi", "4f", "1/3", "2/3", 0.6137], ["O", "2c", "1/3", "2/3", 0.25]], "relaxed_in": "r²SCAN+rVV10", "starting_structure": "a measured one from the Crystallography Open Database"}, "values": {"electron_mass_mₑ": 0.47, "electron_masses_by_direction_mₑ": {"in the ab plane": 0.37, "along c": 1.1}, "electron_density_of_states_mass_mₑ": 0.97, "effective_density_of_conduction_states_at_300_K_per_cm3": 2.4e+19, "distance_to_the_next_conduction_band_of_its_spin_eV": 0.0, "hole_mass_mₑ": 0.68, "hole_masses_by_direction_mₑ": {"in the ab plane": 0.47, "along c": 4.9}, "hole_density_of_states_mass_mₑ": 1.4, "effective_density_of_valence_states_at_300_K_per_cm3": 4e+19, "distance_to_the_next_valence_band_of_its_spin_eV": 0.0}, "ground_state": {"method": "r²SCAN+rVV10", "program": "dft", "energy_above_hull_meV_per_atom": 0, "magnetic_order": "antiferromagnetic"}, "notes_on_the_results": {"notes": ["Two bands of one spin meet at the conduction bottom.", "The magnetic cell is twice as large as the crystal's primitive cell. That folds the bands, so the next band can be the same one, brought from another wavevector.", "The remaining notes are on the crystal's structure and ground state.", "In its magnetic order, a distortion strains the crystal by up to 0.4% and shifts atoms by up to 0.02 Å, which is averaged out in the structure that is given.", "The ground state's band edges weren't searched for again with spin–orbit coupling, so its gap with that may be too wide."]}, "run_times": {"this_property": ["r²SCAN+rVV10 single point with band energies, 6 runs (28 atoms, 48 k-points, spin-polarised): from 43 s (bands at 24 k-points) to 3.9 min (bands at 320 k-points) on 16 vCPUs (AMD EPYC), summing to 15 min.", "BoltzTraP2, band interpolation and Boltzmann transport (28 atoms, 28 bands, 560 irreducible k-points): 17 s on 4 vCPUs (AMD EPYC).", "Together these used 3.9 vCPU-hours."]}}